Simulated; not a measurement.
{"formula": "Cs5Mn2S6", "space_group": "C2/c", "property": "magnetic ground state among collinear orders", "method": {"name": "r²SCAN+rVV10", "program": "dft", "known_error": "On metals of V to Ni other than oxides and halides in our tests, it told rightly whether a magnet has a net moment or is an antiferromagnet in 82 of 96, made strong magnets' net moments 14% too large on average, and gave moments to 13 of 22 that have no magnetic order. Its competing phases and elements may have used any of our builds. Put on one zero, their energies agreed within 0.13 meV per atom in nine of ten, but about one magnetic run in fifty ended in another state."}, "notes": ["The moments are spins alone, and a site's is that within a sphere whose radius is about 0.4 of its atom's shortest bond.", "A label such as S1 counts that element's sites, in the structure's order.", "Plain r²SCAN's moments in the antiferromagnetic metals that we tested were about right where the measured ones are large, but 1 to 2 μB too high where those are about 2 μB or less. Plain r²SCAN also gives moments, small or large, to many metals that have no magnetic order."], "caution": "Some of these results are doubtful; see the notes after them.", "structure": {"cell": {"a": 13.343, "b": 7.138, "c": 18.615, "beta": 101.85}, "sites": [["Cs", "4e", 0, 0.0043, 0.25], ["Cs", "8f", 0.0415, 0.2505, 0.9944], ["Cs", "8f", 0.1721, 0.5424, 0.6979], ["Mn", "8f", 0.2287, 0.3525, 0.4275], ["S", "8f", 0.0827, 0.4319, 0.3583], ["S", "8f", 0.1607, 0.0473, 0.6365], ["S", "8f", 0.2277, 0.0429, 0.4558]], "relaxed_in": "r²SCAN+rVV10", "starting_structure": "a calculated one from the Alexandria database"}, "values": {"magnetic_order": "antiferromagnetic", "kind_of_order_is_decided_in_this_method": false, "net_moment_μB_per_formula_unit": 0.0, "site_moments_μB": {"Mn": [2.98, -2.98], "S1": [0.05, -0.05], "S2": [0.04, -0.04]}, "list_of_orders": [{"order": "the ground state's order (spins opposed in all of the Mn–Mn pairs at 3.02 Å, none at 6.26 Å, half at 7.46 Å and half at 7.64 Å)", "energy_meV_per_magnetic_atom": -72}, {"order": "spins opposed in all of the Mn–Mn pairs at 3.02 Å, all at 6.26 Å, all at 7.46 Å and none at 7.64 Å", "energy_meV_per_magnetic_atom": -67}, {"order": "spins opposed in all of the Mn–Mn pairs at 3.02 Å, all at 6.26 Å, all at 7.46 Å and all at 7.64 Å", "energy_meV_per_magnetic_atom": -59}, {"order": "parallel spins", "energy_meV_per_magnetic_atom": 0}]}, "ground_state": {"method": "r²SCAN+rVV10", "program": "dft", "energy_above_hull_meV_per_atom": 68}, "notes_on_the_results": {"notes": ["By their coarse meshes of k-points, the list's energies can be several meV off.", "The crystal's relaxation moved far from the starting structure.", "Started from a learned potential's guess instead, DFT relaxes the crystal into another form, with space group P1 and 33.22 Å³ per atom, which is 8 meV per atom lower, and which the energy above the hull doesn't count. That form is antiferromagnetic, with moments of up to 3.30 μB within atomic spheres.", "The magnetic order is undecided, since a start with parallel spins from this structure ends lower. The values are for the lowest order that the search found. Spins are opposed in all of the Mn–Mn pairs at 3.02 Å.", "This is the lowest state, but for one that is told of below, found from 24 collinear starts. The list's distances and energies, per Mn, are from rougher runs with fewer k-points, on one structure close to the final one. With the two compared states relaxed and with the full k-points, this state lies 43 meV per Mn below parallel spins. The list leaves out further states, from +7.6 up.", "A start with parallel spins that is relaxed from this order's structure ends 0.5 meV per Mn below it, whether or not its spins stayed parallel, which leaves the order in doubt. So the larger difference holds a change of structure, and isn't only a coupling of the spins.", "The ground state's Fermi level lies about 0.1 eV below a gap of about 0.4 eV, with 4 holes between them for every 52 atoms."]}}